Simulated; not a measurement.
{"formula": "NaBaLaCl6", "space_group": "P-31c", "property": "refractive index and optical absorption", "method": {"name": "r²SCAN+rVV10 by independent particles, moved to HSE06's gap, without excitons, local fields, phonons or spin–orbit coupling", "program": "dft", "known_error": "In our tests on 54 crystals with direct gaps over 1.2 eV, it missed the refractive index measured below the gap by 3% on average, while Abbe numbers were about a quarter too high, and absorption near the edge was often only half the measured."}, "notes": ["r²SCAN+rVV10 misplaces the f levels of La, so the transitions from or to them are unreliable.", "The onsets rest on HSE06's gap, which is too narrow in such halides, and leave out excitons, which lower a real edge and so take back part of that error. In our tests on five, that gap lay from 1.5 eV under the measured edge of absorption to 0.3 above it.", "Coordinates of k are in the reciprocal axes of the conventional cell.", "The remaining notes are on the crystal's structure and ground state.", "The gap of a halide in r²SCAN+rVV10 is typically 25 to 35% too narrow, by our tests."], "caution": "Some of these results are doubtful; see the notes after them.", "structure": {"cell": {"a": 7.142, "c": 13.08}, "sites": [["Na", "2c", "1/3", "2/3", 0.25], ["Ba", "2b", 0, 0, 0], ["La", "2d", "2/3", "1/3", 0.25], ["Cl", "12i", -0.0025, 0.3549, 0.6312]], "relaxed_in": "r²SCAN+rVV10", "starting_structure": "a calculated one from the Alexandria database"}, "values": {"refractive_index_at_long_wavelengths": 1.64, "electronic_permittivity": 2.68, "refractive_index_at_589_nm": 1.66, "refractive_index_at_589_nm_by_polarisation": {"across c": 1.66, "along c": 1.65}, "birefringence_at_long_wavelengths": 0.013, "birefringence_at_589_nm": 0.014, "abbe_number": 46, "onset_of_direct_absorption_at_1_per_μm_eV": 6.74, "onset_above_band_gap_eV": 0.1, "onset_of_direct_absorption_at_10_per_μm_eV": 6.81, "direct_absorption_at_589_nm_per_μm": 0, "efficiency_of_an_ideal_solar_cell_0.5_μm_thick_by_direct_absorption_percent": 0.0}, "ground_state": {"method": "r²SCAN+rVV10", "program": "dft", "energy_above_hull_meV_per_atom": 106, "magnetic_order": "none"}, "notes_on_the_results": {"notes": ["Every transition is moved up by 1.41 eV, which makes the least direct gap 6.69 eV, as in HSE06. The band gap in HSE06 is 6.64 eV, and without phonons nothing is absorbed between the two.", "The transition across r²SCAN+rVV10's least direct gap, at a point near k = (0.28, 0, 0), is forbidden or nearly so: its Kane energy 2|p|²/m is under 0.01 eV. The first transition at that point whose mean Kane energy is 1 eV or more lies 1.05 eV higher.", "The polarisations' onsets lie close together: their spread, from where one reaches 1 per μm to where all do, is 0.01 eV.", "Up to 14 eV, the mean ε₂, smoothed by 0.1 eV, has peaks of 0.93 at 7.0 eV, 4.2 at 7.9 eV, 3.5 at 9.0 eV and 3.6 at 10.1 eV.", "Spin–orbit coupling, which is left out, narrows the band gap by 0.08 eV, and may move the onsets by as much."]}, "run_times": {"this_property": ["HSE06 single point with band energies (18 atoms, 12 k-points, bands at 3 k-points): 52 s on 16 vCPUs (Intel Xeon).", "r²SCAN+rVV10 single point with independent-particle optics (18 atoms, 48 k-points, 206 bands, k·p interpolation between the k-points): 2.0 min on 4 vCPUs (Intel Xeon).", "r²SCAN+rVV10 single point with independent-particle optics (18 atoms, 48 k-points, 1 k-point for the optics, 89 empty bands): 76 s on 4 vCPUs (Intel Xeon).", "Together these used 27 vCPU-minutes."]}}